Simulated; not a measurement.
{"formula": "Li2SrZrCl8", "space_group": "P-1", "property": "orbital make-up of the electronic states", "method": {"name": "r²SCAN+rVV10, with Löwdin's projections of the states", "program": "our DFT code", "known_error": "In our tests on 61 crystals, our DFT code and VASP agreed within 0.05 eV on a centre and 1 point on a share nine times in ten, but another choice of orbitals often changes a share by 10 to 60% of itself, and typically moves a centre by 0.1 eV, or by 0.3 for an early metal's d and 0.7 for a metal's p."}, "notes": ["Our DFT code projects the states on free atoms' orbitals, made orthogonal by Löwdin's method, and our own script averages over energy, so counts and shares are approximate.", "A shell's centre is the mean energy of the middle 80% of its filled states, over all its element's atoms, and its marks are the means around their 10% and 90% points. Its count includes its share of the bonds, so a formally empty shell has one too.", "Energies are from the valence-band top, and states are counted down to −17 eV. A shell may have gaps between its marks, so its centre is a mean and needn't be a level. Weight in a distant band can pull a mark far out, and the centre too.", "The shares of the highest filled and the lowest empty state are means over any states that are degenerate with them. Those within 0.3 eV can differ, since a flatter band nearby can outweigh that state.", "The rest of the states lies in shells that aren't named, such as most elements' outer s, or in no orbital, as between the atoms. Most metals' empty p shells aren't projected on, so their neighbours' counts and shares take in part of that weight.", "The empty d shell of Sr is projected on for the shares, and not for the counts.", "The d shell of Sr is wide enough to take in part of the neighbours' states, so its weight in the filled states can be too high.", "The remaining notes are on the crystal's structure and ground state.", "The gap of a halide in r²SCAN+rVV10 is typically 25 to 35% too narrow, by our tests."], "values": {"filled_shells": {"Zr 4d": {"electrons_per_atom": 2.4, "centre_eV": null, "lower_mark_eV": null, "upper_mark_eV": -1.8}, "Cl 3p": {"electrons_per_atom": 5.6, "centre_eV": -1.46, "lower_mark_eV": -2.8, "upper_mark_eV": -0.4}}, "shares_within_0.3_eV_of_the_valence_band_top_percent": {"Cl 3p": 98, "Sr 4d": 1, "the rest": 1}, "shares_within_0.3_eV_of_the_conduction_band_bottom_percent": {"Zr 4d": 79, "Cl 3p": 16, "Sr 4d": 1, "the rest": 5}, "shares_of_the_highest_filled_state_percent": {"Cl 3p": 99, "the rest": 1}, "shares_of_the_lowest_empty_state_percent": {"Zr 4d": 78, "Cl 3p": 12, "Sr 4d": 3, "the rest": 8}}, "structure": {"cell": {"a": 6.272, "b": 6.487, "c": 8.269, "alpha": 70.07, "beta": 89.78, "gamma": 80.09}, "sites": [["Li", "2i", 0.4662, 0.3487, 0.1839], ["Sr", "1a", 0, 0, 0], ["Zr", "1b", 0, 0, 0.5], ["Cl", "2i", 0.1294, 0.2225, 0.655], ["Cl", "2i", 0.0982, 0.2611, 0.2158], ["Cl", "2i", 0.3586, 0.7651, 0.5388], ["Cl", "2i", 0.4191, 0.7335, 0.0595]], "relaxed_in": "r²SCAN+rVV10", "starting_structure": "a calculated one from the Alexandria database"}, "ground_state": {"method": "r²SCAN+rVV10", "program": "our DFT code", "energy_above_hull_meV_per_atom": 63, "magnetic_order": "none"}, "notes_on_the_results": {"notes": ["Part of Zr 4d lies far down, among the s bands, which pull its lower mark down to −12.0 eV, and can pull its centre too, which comes out at −3.38 eV, so neither is given as a value."]}, "run_times": {"this_property": ["Our DFT code, r²SCAN+rVV10 single point with density of states, 2 runs (12 atoms, 80 k-points, 630-point k-mesh for the density of states): 52 to 78 s each on 16 vCPUs (Intel Xeon).", "Of these, the runs added for the analysis of the shells (methods run: r²SCAN+rVV10) used 14 vCPU-minutes.", "Of these, the runs added for the analysis of the band edges (methods run: r²SCAN+rVV10) used 21 vCPU-minutes.", "A calculation may also rest on runs that weren't added for it."]}}